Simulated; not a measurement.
{"formula": "CaMnP2O7", "space_group": "P-1", "property": "magnetic ordering temperature, exchange couplings and magnons", "method": {"name": "r²SCAN+U (U = 1.7 eV on Mn) fit to collinear orders' energies, with a classical Monte Carlo", "program": "The DFT code and UppASD 6.0.2", "known_error": "On oxides and fluorides with a U it was mostly too low, and came within a quarter of the measured ordering temperature for 7 of 9 in our first test but only 1 of 11 in a second, where it gave 0.1 to 2 times the measured one, and it was far too high for a ferromagnetic iodide."}, "notes": ["The couplings are from the energies of collinear orders, with the relaxed crystal held. 16 runs were made, in cells of up to 44 atoms. The k-meshes have 18 to 48 points.", "The magnons are from linear spin-wave theory without anisotropy.", "The Curie–Weiss temperature is much rougher than an ordering temperature, and can have the wrong sign where couplings compete.", "A coupling's neighbours are the number of such pairs that an atom of its first site has, on average.", "With the same couplings, quantum spins S would have mean-field and Curie–Weiss temperatures (S + 1)/S times as large as these classical ones.", "With a U the couplings and magnons may still be too strong. Classical spins order too low, which can hide that in the temperature.", "The remaining notes are on the crystal's structure and ground state.", "In our tests on oxides of divalent Mn or Ni, the gap in r²SCAN with a U was mostly too narrow, by up to 1.8 eV.", "r²SCAN+U can choose the wrong magnetic order, or give one to a crystal that really has none."], "values": {"neel_temperature_K": 6.3, "mean_field_temperature_K": 9.4, "curie_weiss_temperature_K": -3.5, "model_keeps_the_order": true, "magnon_bandwidth_meV": 1.3, "fastest_magnon_speed_km_per_s": 0.44, "slowest_magnon_speed_km_per_s": 0.22, "mean_spins_with_what_they_induce_μB": {"Mn": 5.0}, "chief_couplings": [{"pair": "Mn–Mn", "distance_Å": 3.46, "neighbours": 1, "spins": "parallel", "J_meV": 0.73}, {"pair": "Mn–Mn", "distance_Å": 4.87, "neighbours": 1, "spins": "parallel", "J_meV": 0.04}, {"pair": "Mn–Mn", "distance_Å": 5.18, "neighbours": 1, "spins": "opposed", "J_meV": -0.45}, {"pair": "Mn–Mn", "distance_Å": 5.37, "neighbours": 1, "spins": "opposed", "J_meV": -0.59}, {"pair": "Mn–Mn", "distance_Å": 6.55, "neighbours": 2, "spins": "opposed", "J_meV": -0.15}, {"pair": "Mn–Mn", "distance_Å": 6.61, "neighbours": 2, "spins": "opposed", "J_meV": -0.17}]}, "structure": {"cell": {"a": 6.548, "b": 6.643, "c": 6.606, "alpha": 65.95, "beta": 83.13, "gamma": 87.22}, "sites": [["Ca", "2i", 0.1298, 0.3143, 0.2358], ["Mn", "2i", 0.3498, 0.7331, 0.3951], ["P", "2i", 0.1458, 0.2406, 0.7357], ["P", "2i", 0.3675, 0.8184, 0.8639], ["O", "2i", 0.02, 0.8086, 0.3823], ["O", "2i", 0.0672, 0.3574, 0.8821], ["O", "2i", 0.2364, 0.0162, 0.9017], ["O", "2i", 0.2539, 0.759, 0.7095], ["O", "2i", 0.3219, 0.3612, 0.5554], ["O", "2i", 0.3674, 0.644, 0.1005], ["O", "2i", 0.4192, 0.0859, 0.2425]], "relaxed_in": "r²SCAN+U (U = 1.7 eV on Mn)", "starting_structure": "a measured one from the Crystallography Open Database"}, "ground_state": {"method": "r²SCAN+U", "program": "dft", "energy_above_hull_meV_per_atom": 0, "magnetic_order": "antiferromagnetic"}, "notes_on_the_results": {"notes": ["They are fitted to E = −Σ J e·e over pairs of unit vectors, so a positive J favours parallel spins. There are 7 couplings, out to 6.6 Å, which take in those of longer bonds. Of the couplings, 1 is too small to tell from none, and taken as none. The fit misses the energies by 0.01 meV per spin, where those energies span 2.1 meV per spin.", "All of one atom's couplings add up to: Mn +2.44 meV. In such a sum each counts as positive where it favours this order. In the model, parallel spins lie 1.7 meV per spin above this order, with the structure held.", "In the model this order is stable against every small turn, so no spiral, canting or other order lies lower."]}, "run_times": {"this_property": ["r²SCAN+U single point, 16 runs (spin-polarised): from 14 s (44 atoms, 18 k-points) to 57 s (44 atoms, 24 k-points) on 16 vCPUs, summing to 7.4 min.", "UppASD, classical Heisenberg Monte Carlo temperature scan with the model's ground state and spin waves (4 spins and 16 couplings per cell, supercells of some thousands of spins): 19 s on 16 vCPUs (AMD EPYC).", "Together these used 2.1 vCPU-hours."]}}